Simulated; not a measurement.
{"formula": "La2Si2O7", "space_group": "P-1", "property": "Seebeck coefficient against doping and temperature", "of": {"carriers": "electrons"}, "method": {"name": "Boltzmann equation at a constant relaxation time, on r²SCAN's bands with spin–orbit coupling", "program": "The DFT code and BoltzTraP2 26.3.1", "known_error": "In our only tests with gaps over 1 eV in r²SCAN, on three oxides and TiCoSb, whose gaps reach 2.2 eV, it fell short of all 14 measured coefficients, typically by a third. Our checks add no k-points between the lines that a note describes, so a value can occasionally be off by several times what they show, above all where many bands cross near an edge, as in a supercell."}, "notes": ["Each mass is that of one parabolic band with as many electrons and the same conductivity or Seebeck coefficient.", "The values without an axis are for grains of all orientations side by side. In so low a symmetry the axes are the conductivity's principal ones, which are found anew at each doping and temperature.", "While one sign of carrier conducts, the coefficient depends on how the relaxation time changes with energy, and not on its length. The second set of values has scattering in proportion to the density of states, which in doped crystals missed measurements by more, nearly always falling short, and sometimes had the wrong sign.", "Doping only moves the Fermi level in the static crystal's bands, which is crude at 10²¹ per cm³. Phonon drag and polarons are left out, and whether the crystal can be so doped or so heated isn't calculated.", "The remaining notes are on the crystal's structure and ground state.", "The gap in r²SCAN is typically 20 to 30% too narrow, by our tests."], "caution": "Some of these results are doubtful; see the notes after them.", "values": {"net_doping_per_cm3": [1e+18, 1e+19, 1e+20, 1e+21], "seebeck_coefficient_microvolt_per_K": {"300 K": [-855, -656, -458, -258], "600 K": [-904, -705, -507, -308], "900 K": [-934, -736, -537, -338]}, "seebeck_coefficient_with_scattering_by_density_of_states_microvolt_per_K": {"300 K": [-848, -650, -451, -251], "600 K": [-896, -698, -500, -301], "900 K": [-926, -728, -529, -331]}, "seebeck_coefficient_by_axis_microvolt_per_K": {"best conducting": {"300 K": [-846, -647, -449, -248], "600 K": [-886, -688, -489, -290], "900 K": [-916, -718, -520, -320]}, "second": {"300 K": [-868, -670, -471, -272], "600 K": [-917, -719, -520, -322], "900 K": [-943, -745, -546, -347]}, "third": {"300 K": [null, null, null, null], "600 K": [null, null, null, null], "900 K": [null, null, null, null]}}, "conductivity_over_relaxation_time_1e18_per_ohm_m_s": {"300 K": [0.0001, 0.001, 0.01, 0.097], "600 K": [5.8e-05, 0.00058, 0.0057, 0.056], "900 K": [3.9e-05, 0.00039, 0.0039, 0.038]}, "conductivity_over_relaxation_time_by_axis_1e18_per_ohm_m_s": {"best conducting": {"300 K": [0.00018, 0.0018, 0.018, 0.17], "600 K": [9e-05, 0.0009, 0.009, 0.086], "900 K": [5.7e-05, 0.00057, 0.0056, 0.055]}, "second": {"300 K": [9.8e-05, 0.00098, 0.0098, 0.095], "600 K": [6.3e-05, 0.00063, 0.0063, 0.061], "900 K": [4.5e-05, 0.00045, 0.0045, 0.045]}, "third": {"300 K": [null, null, null, null], "600 K": [null, null, null, null], "900 K": [null, null, null, null]}}, "fermi_level_above_the_conduction_band_bottom_eV": {"300 K": [-0.22, -0.17, -0.1, -0.04], "600 K": [-0.49, -0.37, -0.25, -0.12], "900 K": [-0.76, -0.58, -0.4, -0.22]}, "conductivity_mass_in_electron_masses": {"300 K": [280, 280, 280, 290], "600 K": [490, 490, 490, 510], "900 K": [720, 720, 720, 730]}, "seebeck_mass_in_electron_masses": {"300 K": [16, 16, 16, 16], "600 K": [12, 12, 12, 12], "900 K": [10, 10, 10, 9.9]}, "highest_power_factor_over_relaxation_time_1e10_W_per_m_K2_s": {"300 K": 0.64, "600 K": 0.53, "900 K": 0.44}, "doping_at_that_power_factor_per_cm3": {"300 K": 1e+21, "600 K": 1e+21, "900 K": 1e+21}, "seebeck_coefficient_at_that_power_factor_microvolt_per_K": {"300 K": -258, "600 K": -308, "900 K": -338}, "gap_of_these_bands_eV": 5.34}, "structure": {"cell": {"a": 6.82, "b": 6.875, "c": 12.517, "alpha": 82.84, "beta": 88.3, "gamma": 88.88}, "sites": [["La", "2i", 0.0809, 0.3337, 0.1558], ["La", "2i", 0.2377, 0.7152, 0.3517], ["La", "2i", 0.3226, 0.2631, 0.8615], ["La", "2i", 0.3692, 0.8671, 0.6394], ["Si", "2i", 0.1625, 0.8141, 0.0885], ["Si", "2i", 0.1634, 0.1942, 0.4118], ["Si", "2i", 0.2268, 0.3956, 0.6068], ["Si", "2i", 0.4302, 0.7844, 0.8962], ["O", "2i", 0.0037, 0.3266, 0.9517], ["O", "2i", 0.0182, 0.8663, 0.6546], ["O", "2i", 0.0608, 0.9817, 0.1499], ["O", "2i", 0.0766, 0.4155, 0.7086], ["O", "2i", 0.0926, 0.2832, 0.5242], ["O", "2i", 0.2937, 0.6384, 0.8385], ["O", "2i", 0.2974, 0.3521, 0.3363], ["O", "2i", 0.2995, 0.9035, 0.9827], ["O", "2i", 0.3035, 0.5971, 0.5423], ["O", "2i", 0.3085, 0.67, 0.1655], ["O", "2i", 0.3072, 0.0053, 0.447], ["O", "2i", 0.3804, 0.3151, 0.045], ["O", "2i", 0.4026, 0.2505, 0.6531], ["O", "2i", 0.4886, 0.9621, 0.8039]], "relaxed_in": "r²SCAN", "starting_structure": "a measured one from the Crystallography Open Database"}, "ground_state": {"method": "r²SCAN", "program": "dft", "energy_above_hull_meV_per_atom": 0, "magnetic_order": "none"}, "notes_on_the_results": {"notes": ["The electrons are so heavy that they may hop rather than move in bands, which the calculation assumes.", "The bands have a gap of 5.34 eV, against a gap of 5.37 eV without spin–orbit coupling. r²SCAN puts empty f bands too low and filled ones too high, so these results would be unreliable if the narrow f bands of La lay near a band edge, which this calculation doesn't tell.", "The sums count the calculated bands' states within 1.2 eV of the band edges, with BoltzTraP2's limit on the Fermi function's argument (fd._FD_XMAX) set to 60. For the second set, our script finds the mean squared velocity at each energy in bins of 0.005 meV, on up to eight randomly shifted k-meshes. Some of the higher conduction bands in that range were left out, which can make the values at 900 K slightly off.", "BoltzTraP2 interpolated the bands from 356 k-points that symmetry leaves distinct, and misses further points near the edges by about 1 meV. The crystal's lattice planes lie up to 12.4 Å apart, so each k-point near a band edge was put on a line of 16 across the zone, at right angles to those planes. As a check, the sums were repeated with lines of half as many, and with a Fourier series that is smoother from one line to the next, each time with other random shifts. That changes the given tables of Seebeck coefficients and conductivities by 3% or less, with a coefficient's size taken as at least 86 μV/K and at most 500. Any that it changes by over 5%, or doesn't give, is null, as is an axis's coefficient wherever its conductivity is. So is any mass or power factor that rests on one, or itself changes by over 10%, or whose best doping isn't settled.", "The highest power factor is sought among the dopings of 10¹⁷ to 10²¹ per cm³ that give the coefficient the carriers' own sign, and leave the Fermi level within 0.5 eV of the gap. At 300, 600 and 900 K it is still rising at one of those limits."]}, "run_times": {"this_property": ["r²SCAN+SOC single point with band energies, 5 runs (44 atoms, 16 k-points): from 82 s (bands at 38 k-points) to 9.5 min (bands at 105 k-points) on 16 vCPUs, summing to 23 min.", "BoltzTraP2, band interpolation and Boltzmann transport, 3 runs (44 atoms, 68 bands): from 43 s (180 irreducible k-points) to 71 s (356 irreducible k-points) on 4 vCPUs (AMD EPYC), summing to 3.1 min.", "Together these used 6.2 vCPU-hours."]}}